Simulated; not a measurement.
{"formula": "NaRhZrO4", "space_group": "Imma", "property": "point defect", "of": {"defect": "F on O's site", "site": ["O", "8i", 0.2067, 0.25, 0.0043]}, "method": {"name": "HSE06 supercell at one k-point, with the atoms held where r²SCAN left them after a search in PBEsol, and corrected for its size", "program": "VASP 6.6.1, with our DFT code for the band gap and the permittivities, and pydefect 0.10.1 for the correction"}, "notes": ["Only the nearest neighbours are listed, so longer bonds may be left out.", "In such a compound of Rh, HSE06's gap may be too wide as well as too narrow, and the levels' depths err with it.", "The remaining notes are on the crystal's structure and ground state.", "In our tests on compounds of Rh, Ir, Pd, Pt or Au with oxygen or a halogen, the gap in r²SCAN was typically 30 to 50% narrower than HSE06's, which may itself be too wide."], "caution": "Some of these results are doubtful; see the notes after them.", "structure": {"cell": {"a": 6.469, "b": 6.528, "c": 8.451}, "sites": [["Na", "4e", 0, 0.25, 0.6178], ["Rh", "4c", 0.25, 0.25, 0.25], ["Zr", "4a", 0, 0, 0], ["O", "8h", 0, 0.0485, 0.2469], ["O", "8i", 0.2067, 0.25, 0.0043]], "relaxed_in": "r²SCAN", "starting_structure": "a calculated one from the Alexandria database"}, "values": {"host_band_gap_eV": 3.08, "stable_charges": null, "transition_levels": [{"charges": "+1/-1", "above_valence_band_eV": null, "below_conduction_band_eV": null}]}, "ground_state": {"method": "r²SCAN", "program": "our DFT code", "energy_above_hull_meV_per_atom": 107, "magnetic_order": "none"}, "notes_on_the_results": {"notes": ["Charges from +1 to −1 were calculated, in a supercell of 84 atoms whose images lie 10.7 Å apart. There, at one mean-value k-point, away from Γ, VASP relaxed 13 defect structures with PBEsol, and then, with r²SCAN, the best at each charge that the defect held. A relaxation stops, often at its first step in the second functional, once it is predicted to gain under 4 meV more in the first or 8 meV in the second, and that gain is counted. One that runs out of steps may have up to 50 meV left. The size correction (after Kumagai and Oba) uses a static permittivity of 17 to 20 by axis. Of two sites it is on the one that is lowest at a charge of +1, by 0.09 eV in PBEsol. Its other charges were started only there, and on another site its levels may differ.", "VASP then ran HSE06 on three of the defect's structures and on the perfect cell, with the atoms held. Those are the states that were stable in r²SCAN or might become so, and the hybrid hasn't tested any other charge. The valence-band top is the perfect cell's highest level, moved by r²SCAN's step from its k-point to the true top, and the gap of 3.1 eV is HSE06's by our DFT code.", "The study in r²SCAN has these doubts. At a charge of −1, but for the move of the conduction-band bottom to HSE06's, electrons are bound hardly more deeply than in the perfect crystal, if at all, and may lie on the host. So that charge isn't counted. Whether a charge more negative than +1 is stable isn't known, since that turns on an energy that this method can't give. The hybrid ran only on its structures, so a level beside a charge of −1 isn't settled here either.", "As the Fermi level rises through the gap, the defect's charge seems to go from +1 to −1. (+1/−1) isn't settled, and came out 1.77 eV above the valence-band top and 1.31 eV below the conduction-band bottom. It takes more than one electron at once (negative U), and there the charge 0 lies 0.16 eV higher.", "Counting from the valence-band top, the study from r²SCAN's energies, in the same gap, has (+1/−1) at 1.64 eV. Not all of that study's levels are settled.", "At a charge of +1, it has 1 Na at 2.14 Å, 1 Rh at 2.17 Å and 2 Zr at 2.33 Å, where O had 1 Rh at 2.09 Å, 2 Zr at 2.11 Å and 1 Na at 2.16 Å. At a charge of −1, it has 1 Na at 2.10 Å and 2 Zr at 2.22 Å, where O had 1 Rh at 2.09 Å, 2 Zr at 2.11 Å and 1 Na at 2.16 Å (of which 1 Rh is now 3.02 Å away), and lies 0.8 Å off the site, and one O atom has moved 1.0 Å away from the defect's site."], "on_the_method": {"known_error": "Twenty donors' levels were 0.13 eV from measured ones on average, but the eight deeper than 0.1 eV were 0.3 off and the worst 1.2."}}, "run_times": {"this_property": ["Our DFT code, r²SCAN single point (14 atoms, 4×4×4 k-mesh): 6 s on 4 vCPUs (Intel Xeon).", "Our DFT code, HSE06 single point with band energies (14 atoms, 4×4×4 k-mesh, bands at 4 k-points): 80 s on 16 vCPUs (Intel Xeon).", "Our DFT code, r²SCAN single point with band energies (14 atoms, 5×5×5 k-mesh, bands at 4 k-points): 10 s on 4 vCPUs (Intel Xeon).", "Our DFT code, r²SCAN DFPT Γ-point phonons, permittivity and Born charges with their ground state (14 atoms, 96 k-points, further k-points of its own for the field's response): 65 s on 16 vCPUs (Intel Xeon).", "pydefect, finite-size charge corrections, 14 runs: 2 to 3 s each on 4 vCPUs (AMD EPYC), summing to 38 s.", "Its runs, timed or not, include those on the perfect crystal, and the semilocal search for the defect's structures."]}}